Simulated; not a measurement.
{"formula": "Ti2S", "space_group": "Pnma", "property": "electric field gradients and quadrupole couplings", "method": {"name": "r²SCAN", "program": "dft", "known_error": "In our tests on 74 crystals, 83 quadrupole couplings of various elements lay typically 10% from the measured ones, and within 25% four times in five, though small ones can be far off."}, "notes": ["The gradients are for atoms at rest. Vzz is the tensor's principal value of largest size. A coupling is the size of eQVzz/h, for the isotope's tabulated quadrupole moment Q (Stone, IAEA, INDC(NDS)-0833, 2021). A site's number counts its element's sites in the structure's order."], "caution": "Some of these results are doubtful; see the notes after them.", "values": {"sites": {"Ti1": {"Vzz_1e21_V_per_m2": -2.31, "asymmetry": 0.6, "Vzz_axis": "along b", "isotope": "49Ti", "quadrupole_coupling_size_MHz": 13.8, "highest_NQR_line_MHz": 2.84}, "Ti2": {"Vzz_1e21_V_per_m2": -3.78, "asymmetry": 0.27, "Vzz_axis": "at 72° to its shortest bond (to S)", "isotope": "49Ti", "quadrupole_coupling_size_MHz": 22.6, "highest_NQR_line_MHz": 4.8}, "Ti3": {"Vzz_1e21_V_per_m2": -4.67, "asymmetry": 0.24, "Vzz_axis": "towards a neighbouring S", "isotope": "49Ti", "quadrupole_coupling_size_MHz": 27.9, "highest_NQR_line_MHz": 5.94}, "Ti4": {"Vzz_1e21_V_per_m2": 3.12, "asymmetry": 0.84, "Vzz_axis": "at 76° to its shortest bond (to S)", "isotope": "49Ti", "quadrupole_coupling_size_MHz": 18.6, "highest_NQR_line_MHz": 3.69}, "Ti5": {"Vzz_1e21_V_per_m2": -4.69, "asymmetry": 0.13, "Vzz_axis": "at 72° to its shortest bond (to S)", "isotope": "49Ti", "quadrupole_coupling_size_MHz": 28.0, "highest_NQR_line_MHz": 6.0}, "Ti6": {"Vzz_1e21_V_per_m2": -2.63, "asymmetry": 0.15, "Vzz_axis": "towards a neighbouring S", "isotope": "49Ti", "quadrupole_coupling_size_MHz": 15.7, "highest_NQR_line_MHz": 3.36}, "S1": {"Vzz_1e21_V_per_m2": 1.43, "asymmetry": 0.33, "isotope": "33S", "quadrupole_coupling_size_MHz": 2.4, "highest_NQR_line_MHz": 1.22}, "S2": {"Vzz_1e21_V_per_m2": 2.63, "asymmetry": 0.66, "isotope": "33S", "quadrupole_coupling_size_MHz": 4.41, "highest_NQR_line_MHz": 2.36}, "S3": {"Vzz_1e21_V_per_m2": 2.98, "asymmetry": 0.77, "isotope": "33S", "quadrupole_coupling_size_MHz": 5.0, "highest_NQR_line_MHz": 2.74}}}, "structure": {"cell": {"a": 17.208, "b": 3.339, "c": 9.15}, "sites": [["Ti", "4c", 0.0118, 0.25, 0.1168], ["Ti", "4c", 0.1109, 0.25, 0.8406], ["Ti", "4c", 0.1587, 0.25, 0.5345], ["Ti", "4c", 0.267, 0.25, 0.2575], ["Ti", "4c", 0.3508, 0.25, 0.5861], ["Ti", "4c", 0.4695, 0.25, 0.8846], ["S", "4c", 0.1259, 0.25, 0.28], ["S", "4c", 0.2388, 0.25, 0.9713], ["S", "4c", 0.424, 0.25, 0.1567]], "relaxed_in": "r²SCAN", "starting_structure": "a guess, made by putting other elements into another crystal's structure, and relaxing or resizing it with learned potentials"}, "ground_state": {"method": "r²SCAN", "program": "dft", "energy_above_hull_meV_per_atom": 15, "magnetic_order": "none"}, "notes_on_the_results": {"notes": ["At S1, S2 and S3, a coarser mesh of k-points may change the gradient by up to a quarter, or by 0.04 × 10²¹ V/m² where it is small.", "Where the asymmetry is near 1, Vzz's sign and axis say little.", "The remaining notes are on the crystal's structure and ground state.", "The crystal lies 15 meV per atom above another structure of this formula, a measured one (COD 2310457) in space group Pnnm."]}, "run_times": {"this_property": ["r²SCAN single point with electric field gradients, 2 runs (36 atoms): 34 s (176 k-points) and 40 s (108 k-points) on 16 vCPUs."]}}